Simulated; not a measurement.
{"site": "a vacancy of O", "place": "2.6 Å into the amorphous SiO₂ from interface 1, the upper (001) face of Si under SiO₂", "stack": "HfO₂/SiO₂ on Si(001)", "model": "The clean cell has 289 atoms and is 10.9 × 10.9 Å in the plane. It repeats 16 Å of Si, 6 Å of amorphous SiO₂, 10 Å of amorphous HfO₂ and 6 Å of amorphous SiO₂, with no vacuum. The cell is a periodic stack of 16 Å of Si(001), at its own r²SCAN lattice in the plane, and 10 Å of amorphous HfO₂, of about 9.5 g/cm³, with 6 Å of amorphous SiO₂ between them on each side. The channel's two faces have 24 Si–O and 4 Si–H bonds, and 2 Si–Si between their own atoms. The film has just enough oxygen to close every shell. The learned potentials NEP89 and PET-MAD melted the film and cooled it over about 160 ps, with restraints that kept the faces' chosen bonds, the layers and a small dipole, and kept it from crystallising. It was chosen from several such quenches for a clean gap and a weak field in the channel, in r²SCAN. r²SCAN made and undid 24 defects in it, to let it settle, and relaxed its atoms and its period. A real interface has many local structures, and this is only one model.", "method": "Plane-wave PAW DFT in our DFT code, with waves that fade out about a cutoff of 510 eV and end at 561, the one k-point (¼, ¼, ¼) and 0.01 eV of Gaussian smearing. A model of springs sketched routes for this step, with its possible partners and the sides from which they meet. PET-MAD and another learned potential followed those, and proposed 8 routes. The meta-GGA r²SCAN took a single point at each one's top, and relaxed the ends of each, with all atoms free in a fixed lattice. It ran a climbing-image nudged elastic band of five inner images on 3 of them, and the one with about the lowest top is given, with a preference for the named bonds and for low ends. The screened hybrid HSE06 then relaxed that route's ends and band again. The values in the double range-separated hybrid HISS are single points on HSE06's structures. The values in r²SCAN+rVV10 and the GGA RPBE are single points on r²SCAN's structures. The periodic images of each stage's fitted dipole are removed by this study's own model of layered dielectrics. Every functional's start, top and end were solved with a search for lower electronic states. This is one step at one site of one model, and another mechanism can be lower. The energies have no vibrations, tunnelling or temperature.", "known_errors": "Against 10 measured activation energies of H₂'s reaction with dangling bonds and of the H's loss, with zero-point terms, HSE06 was 0.35 eV off on average (16% of their size). That missed our marks, but beat predicting no change between like cases. The others' mean misses were: HISS 0.36 eV (17%), r²SCAN 0.39 eV (18%). At the Si and Ge of a channel, its barriers counted from H₂ in the gas were on average 0.33 eV too low (21%), and its energies to free an H atom 0.48 eV too high (18%). Some of the measured barriers count from H₂ dissolved in the oxide, which could move that first error by 0.1 eV (6%) either way. Those are all in Si, SiGe, SiC or SiO₂, and no other material's, passivant's or step's energy was checked. In 162 cases drawn at random, a wider search from another seed found a top over 0.1 eV lower in r²SCAN for 11, by up to 1.05 eV (65% of its barrier). In 124 cases, VASP's r²SCAN barrier on the same structures differed by 0.01 eV on average (0.9%). A site alone was relaxed once from the clean stack's structure, with no search for lower forms. ", "notes": ["The path was begun for the named step, so a more direct one between these ends can be much lower.", "In HSE06 and r²SCAN the step between the relaxed ends differs from its name, as Si217–Si251 is parted at both ends.", "In r²SCAN another route's start, with the reactants placed otherwise, lies 0.26 eV under this one's, so the barrier from there is that much higher."], "conventions": "The reaction energy is the end's less the start's. Each is this route's own local minimum, with the reactants or the products side by side, and their lowest form can lie well under it. Atoms keep their numbers in the clean stack, but for added ones and the site's own H, which follow those, and z runs across the layers. Each near atom is given in one periodic image, so a bond may cross the cell's edge. An IAO charge is an atom's charge in our DFT code's intrinsic atomic orbitals.", "bonds_in_HSE06": {"broken": ["F290–H291"], "formed": ["Hf140–O277", "O190–Hf230", "Si217–H291", "Si251–F290"]}, "barrier_eV": {"HSE06": 0.79, "HISS": 0.87, "r²SCAN": 0.71, "r²SCAN+rVV10": 0.72, "RPBE": 0.66}, "reverse_barrier_eV": {"HSE06": 4.56, "HISS": 4.91, "r²SCAN": 4.45, "r²SCAN+rVV10": 4.4, "RPBE": 4.18}, "reaction_energy_eV": {"HSE06": -3.77, "HISS": -4.04, "r²SCAN": -3.74, "r²SCAN+rVV10": -3.68, "RPBE": -3.52}, "eV over the neutral site alone and HF in the gas": {"start": {"HSE06": 0.47, "HISS": 0.44, "r²SCAN": 0.22, "r²SCAN+rVV10": 0.04, "RPBE": 0.93}, "top": {"HSE06": 1.26, "HISS": 1.31, "r²SCAN": 0.93, "r²SCAN+rVV10": 0.76, "RPBE": 1.59}, "end": {"HSE06": -3.29, "HISS": -3.6, "r²SCAN": -3.52, "r²SCAN+rVV10": -3.64, "RPBE": -2.58}}, "agreement_of_the_functionals": {"spread_of_the_barrier": "0.21 eV, or 27% of HSE06's barrier", "all_give_the_reaction_energy_one_sign": true}, "paths": {"HSE06": {"distance_along_it_angstrom": [0.0, 0.84, 1.69, 2.95, 3.99, 5.35, 6.43], "uncorrected_energy_eV": [0.0, 0.43, 0.79, -2.43, -3.33, -3.62, -3.77], "lengths_angstrom": {"Hf140–O277": [3.09, 3.03, 3.05, 3.1, 3.06, 2.86, 2.72], "O190–Hf230": [3.09, 3.09, 3.08, 3.08, 3.03, 2.87, 2.65], "Si217–Si251": [2.76, 3.06, 3.33, 3.69, 3.94, 4.03, 4.1], "Si217–H291": [2.37, 2.2, 1.93, 1.44, 1.45, 1.45, 1.45], "Si251–F290": [2.48, 2.59, 2.2, 1.64, 1.59, 1.58, 1.59], "F290–H291": [0.97, 0.94, 1.08, 1.9, 2.1, 2.12, 2.22]}}, "r²SCAN": {"distance_along_it_angstrom": [0.0, 1.54, 2.72, 3.77, 4.53, 5.65, 6.68], "uncorrected_energy_eV": [0.0, 0.71, -2.2, -3.29, -3.43, -3.62, -3.74], "lengths_angstrom": {"Hf140–O277": [3.07, 3.03, 3.08, 3.07, 2.94, 2.8, 2.67], "O190–Hf230": [3.12, 3.11, 3.11, 3.06, 3.02, 2.82, 2.63], "Si217–Si251": [2.77, 3.32, 3.62, 3.9, 3.97, 4.01, 4.08], "Si217–H291": [2.38, 1.95, 1.45, 1.45, 1.45, 1.45, 1.45], "Si251–F290": [2.49, 2.28, 1.67, 1.6, 1.58, 1.58, 1.59], "F290–H291": [0.98, 1.12, 1.87, 2.11, 2.13, 2.14, 2.23]}}}, "hydrogen's_vibrations_in_r²SCAN": {"moving_atoms_with_all_others_held": ["H291"], "harmonic_modes_per_cm": {"start": [832, 1105, 2716], "top": ["313i", 841, 1384], "end": [833, 968, 2402]}, "zero_point_energy_to_add_eV": {"barrier": {"H": -0.15, "D": -0.106}, "reverse_barrier": {"H": -0.123, "D": -0.087}, "reaction_energy": {"H": -0.028, "D": -0.02}}}, "rates": {"about": "Estimates as (kT/h) exp(−barrier/kT), with any zero-point term above, and with no entropy or tunnelling. They are for atoms that already lie as at that end, so the supply of a reactant isn't in them. A barrier under 0.15 eV has none, nor has a path with no top between its ends, or an end that is held or that lies over a dip. The isotope ratio is from the harmonic partition functions of the modes above. An error of 0.1 eV is a factor of 18 at 125 °C, and of 6 at 400 °C.", "forward at 125 °C": {"log10_per_second": {"HSE06": 4.8, "HISS": 3.8, "r²SCAN": 5.8, "r²SCAN+rVV10": 5.7, "RPBE": 6.5}, "spread_in_decades": 2.7, "rate_over_that_with_D_for_every_moving_H": 3.7}, "forward at 400 °C": {"log10_per_second": {"HSE06": 8.4, "HISS": 7.8, "r²SCAN": 9.0, "r²SCAN+rVV10": 8.9, "RPBE": 9.3}, "spread_in_decades": 1.5, "rate_over_that_with_D_for_every_moving_H": 2.2}, "reverse at 125 °C": {"log10_per_second": {"HSE06": -43.2, "HISS": -47.7, "r²SCAN": -41.9, "r²SCAN+rVV10": -41.2, "RPBE": -38.4}, "spread_in_decades": 9.3, "rate_over_that_with_D_for_every_moving_H": 3.0}, "reverse at 400 °C": {"log10_per_second": {"HSE06": -20.1, "HISS": -22.7, "r²SCAN": -19.2, "r²SCAN+rVV10": -18.9, "RPBE": -17.2}, "spread_in_decades": 5.5, "rate_over_that_with_D_for_every_moving_H": 2.0}}, "electrons_in_HSE06": {"gap of Si, eV": 1.13, "start": {"iao_charges": {"F290": -0.49, "H291": 0.43, "Si251": 1.41, "Si217": 1.33}}, "top": {"iao_charges": {"F290": -0.51, "H291": 0.23, "Si251": 1.61, "Si217": 1.34}, "localised orbitals over the valence edge of Si": [{"eV": -1.67, "spin": "both", "filling": 1.0, "largest_shares": {"H291": 0.19, "Si217": 0.16, "F290": 0.09, "Si251": 0.07}}]}, "end": {"iao_charges": {"F290": -0.54, "H291": -0.18, "Si251": 1.89, "Si217": 1.56}}}, "ends_in_HSE06": {"start": [{"atom": "F290", "bonds_angstrom": {"H291": 0.975}}, {"atom": "H291", "bonds_angstrom": {"F290": 0.975}}, {"atom": "Si251", "bonds_angstrom": {"O289": 1.618, "O105": 1.626, "O220": 1.657}, "bond_angles_degrees": [98.1, 106.1, 106.7]}, {"atom": "Si217", "bonds_angstrom": {"O221": 1.608, "O272": 1.664, "O129": 1.706}, "bond_angles_degrees": [102.8, 103.5, 108.7]}], "end": [{"atom": "F290", "bonds_angstrom": {"Si251": 1.585}}, {"atom": "H291", "bonds_angstrom": {"Si217": 1.446}}, {"atom": "Si251", "bonds_angstrom": {"F290": 1.585, "O289": 1.592, "O220": 1.599, "O105": 1.603}, "bond_angles_degrees": [104.0, 107.6, 108.9, 109.8, 110.0, 116.3]}, {"atom": "Si217", "bonds_angstrom": {"H291": 1.446, "O221": 1.608, "O272": 1.622, "O129": 1.63}, "bond_angles_degrees": [104.5, 106.9, 109.5, 111.3, 112.1, 112.7]}]}, "near_atoms_in_HSE06_angstrom": {"start": {"H291": [0.04, 1.01, -0.51], "F290": [-0.79, 0.63, -0.84], "Si217": [1.67, -0.15, 0.78], "Si251": [-0.66, -1.56, 0.3], "O129": [1.25, 1.39, 0.18], "O97": [1.29, -0.4, -2.16], "O105": [-0.41, -2.13, -1.2], "O220": [-2.25, -1.1, 0.36], "Si94": [0.09, -1.45, -2.59], "O221": [1.88, 0.1, 2.35], "O169": [-2.78, 1.09, 1.5], "O289": [-0.76, -2.85, 1.27], "O272": [3.2, -0.52, 0.26], "Si175": [1.11, 3.03, 0.37], "O190": [-0.87, 0.06, 3.28], "Si160": [-3.36, 0.08, 0.36], "O99": [-1.84, 2.55, -2.14], "Si91": [2.32, 0.75, -2.78], "O107": [0.19, 3.57, -0.85], "H102": [3.08, 1.39, -1.68], "O106": [-3.48, 0.79, -1.09], "Si282": [-2.31, 0.72, 3.0], "Si95": [-2.83, 1.3, -2.49], "Si85": [-1.62, -0.3, -3.78], "Si96": [-0.49, 3.43, -2.37], "Hf260": [1.0, -0.03, 4.05], "O156": [2.71, -3.23, 2.07], "Si138": [-1.07, -3.84, 2.5], "O259": [1.39, -2.08, 4.16], "Si119": [4.74, -1.09, 0.13], "O262": [0.45, -4.3, 2.9], "H104": [-3.31, -4.53, -1.19], "Hf230": [-1.11, 2.18, 5.52], "Hf140": [-2.65, 4.37, 3.44], "O277": [-2.77, 3.15, 6.27]}, "top, those over 0.1 Å from the start": {"H291": [0.0, 0.0, 0.0], "F290": [-0.83, 0.39, -0.57], "Si217": [1.77, 0.01, 0.77], "Si251": [-1.03, -1.68, 0.17], "O129": [1.52, 1.55, 0.25], "O105": [-0.53, -2.19, -1.27], "O220": [-2.59, -1.26, 0.22], "O169": [-2.71, 0.98, 1.47], "O289": [-0.96, -2.86, 1.23], "Si160": [-3.46, 0.11, 0.33], "O99": [-1.71, 2.45, -2.08], "O262": [0.47, -4.25, 2.76]}, "end, those over 0.1 Å from the start": {"H291": [1.54, -0.97, 0.18], "F290": [-0.41, -1.17, 1.22], "Si217": [2.16, 0.21, 0.75], "Si251": [-1.22, -2.04, 0.17], "O129": [1.47, 1.57, 0.17], "O97": [1.19, -0.3, -2.17], "O105": [-0.35, -2.23, -1.16], "O220": [-2.55, -1.25, -0.23], "O221": [2.03, 0.26, 2.35], "O169": [-2.35, 0.78, 1.42], "O289": [-1.59, -3.36, 0.97], "O272": [3.72, 0.09, 0.33], "Si175": [1.16, 3.14, 0.39], "O190": [-0.87, 0.15, 3.62], "Si160": [-3.26, 0.11, 0.26], "O99": [-1.54, 2.36, -2.08], "O107": [0.29, 3.72, -0.86], "O106": [-3.43, 1.04, -1.03], "Si96": [-0.37, 3.46, -2.35], "Hf260": [1.12, 0.01, 4.0], "Si138": [-1.28, -4.06, 2.4], "O259": [1.32, -2.04, 4.06], "Si119": [4.97, -0.92, 0.19], "O262": [0.35, -4.14, 2.53], "Hf230": [-1.07, 2.07, 5.43], "Hf140": [-2.74, 4.23, 3.62], "O277": [-2.82, 3.14, 6.11]}}, "other_routes_in_r²SCAN": ["Its top lies 0.05 eV over the given one's, and in it Si217–Si251 doesn't change as named.", "Its top lies 0.12 eV over the given one's, and in it Si217–Si251 doesn't change as named."], "run_times": ["r²SCAN relaxation in our DFT code (289 atoms): 156 s on 16 vCPUs (AMD EPYC).", "r²SCAN single point with a search for lower states in our DFT code (289 atoms): 184 s on 32 vCPUs (AMD EPYC).", "sketches of the reaction's routes from a model of springs: 4 s on 2 vCPUs (AMD EPYC).", "searches for saddles and their ends with a learned potential, and not DFT (290 atoms): 64 s on one shared H100.", "r²SCAN single point in our DFT code, 8 runs (290 atoms): 75 to 158 s each on 16 vCPUs (AMD EPYC, AMD EPYC 9R45, Intel Xeon).", "r²SCAN relaxation of a reaction's end in our DFT code, 12 runs (290 atoms): 159 to 465 s each on 16 vCPUs (AMD EPYC, Intel Xeon).", "search of the reaction's routes with the learned potential PET-MAD (290 atoms): 758 s on 16 vCPUs (Intel Xeon).", "r²SCAN relaxation of a reaction's end in our DFT code, 5 runs (288 to 290 atoms): 15 to 27 s each on one H100.", "r²SCAN elastic band in our DFT code, 3 runs (290 atoms): 79 to 122 s each on one H100.", "r²SCAN single point with a search for lower states in our DFT code, 4 runs (288 to 290 atoms): 20 to 33 s each on one H100.", "HSE06 relaxation in our DFT code (289 atoms): 481 s on 32 vCPUs (AMD EPYC).", "HSE06 single point with a search for lower states in our DFT code, 5 runs (288 to 290 atoms): 74 to 90 s each on one H100.", "HSE06 relaxation of a reaction's end in our DFT code, 3 runs (288 to 290 atoms): 26 to 29 s each on one H100.", "HSE06 elastic band in our DFT code (290 atoms): 256 s on one H100.", "HISS single point with a search for lower states in our DFT code, 4 runs (288 to 290 atoms): 94 to 156 s each on one H100.", "HISS single point with a search for lower states in our DFT code (289 atoms): 100 s on one H200.", "RPBE single point with a search for lower states in our DFT code, 4 runs (288 to 290 atoms): 13 to 25 s each on one H100.", "RPBE single point with a search for lower states in our DFT code (289 atoms): 114 s on 32 vCPUs (AMD EPYC).", "r²SCAN+rVV10 single point with a search for lower states in our DFT code, 4 runs (288 to 290 atoms): 15 to 37 s each on one H100.", "r²SCAN+rVV10 single point with a search for lower states in our DFT code (289 atoms): 104 s on 32 vCPUs (AMD EPYC).", "r²SCAN displacements of hydrogen in our DFT code, 3 runs (290 atoms): 321 to 738 s each on 16 vCPUs (AMD EPYC, Intel Xeon)."]}